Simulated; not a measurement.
{"formula": "K4NaCuO2Se", "space_group": "P4/mmm", "property": "electric field gradients and quadrupole couplings", "method": {"name": "r²SCAN+rVV10", "program": "dft", "known_error": "In our tests on 74 crystals, 83 quadrupole couplings of various elements lay typically 10% from the measured ones, and within 25% four times in five, though small ones can be far off."}, "notes": ["The gradients are for atoms at rest. Vzz is the tensor's principal value of largest size. A coupling is the size of eQVzz/h, for the isotope's tabulated quadrupole moment Q (Stone, IAEA, INDC(NDS)-0833, 2021).", "The remaining notes are on the crystal's structure and ground state.", "r²SCAN binds monovalent Cu in oxides too weakly against divalent Cu and the metal, by about 0.1 eV for each Cu atom in our test against measurement. So it makes Cu₂O unstable against CuO and Cu, though the real one is stable.", "r²SCAN+rVV10 puts Cu's and Ag's filled d levels too high, so such a compound's gap is typically 0.6 to 1.1 eV too narrow, and can close."], "structure": {"cell": {"a": 5.329, "c": 8.046}, "sites": [["K", "4i", 0, 0.5, 0.2516], ["Na", "1a", 0, 0, 0], ["Cu", "1b", 0, 0, 0.5], ["O", "2g", 0, 0, 0.2784], ["Se", "1c", 0.5, 0.5, 0]], "relaxed_in": "r²SCAN+rVV10", "starting_structure": "a calculated one from the Open Quantum Materials Database"}, "values": {"sites": {"K": {"Vzz_1e21_V_per_m2": -5.31, "asymmetry": 0.27, "isotope": "39K", "quadrupole_coupling_size_MHz": 7.74, "highest_NQR_line_MHz": 3.92}, "Na": {"Vzz_1e21_V_per_m2": -3.99, "asymmetry": 0.0, "isotope": "23Na", "quadrupole_coupling_size_MHz": 10.0, "highest_NQR_line_MHz": 5.02}, "Cu": {"Vzz_1e21_V_per_m2": -9.96, "asymmetry": 0.0, "Vzz_axis": "along c (towards a neighbouring O)", "isotope": "63Cu", "quadrupole_coupling_size_MHz": 53.0, "highest_NQR_line_MHz": 26.5}, "O": {"Vzz_1e21_V_per_m2": 6.45, "asymmetry": 0.0, "isotope": "17O", "quadrupole_coupling_size_MHz": 3.99, "highest_NQR_line_MHz": 1.2}, "Se": {"Vzz_1e21_V_per_m2": -2.19, "asymmetry": 0.0}}}, "ground_state": {"method": "r²SCAN+rVV10", "program": "dft", "energy_above_hull_meV_per_atom": 32, "magnetic_order": "none"}, "notes_on_the_results": {"notes": ["By Löwdin's projections, Cu's d orbitals hold 9.57 electrons, and dxy + dx²−y² − (dxz + dyz)/2 − dz² is +0.40, with z along the axis of Vzz. These counts move charge from anions to cations, so they compare only between sites with like neighbours, and to about 0.03 electron. A positive imbalance makes Vzz more positive, but uneven p orbitals, which aren't counted, often outweigh it."]}, "run_times": {"this_property": ["r²SCAN+rVV10 single point with electric field gradients (9 atoms, 245 k-points): 17 s on 4 vCPUs (Intel Xeon).", "r²SCAN+rVV10 single point (9 atoms, 245 k-points): 17 s on 4 vCPUs (Intel Xeon).", "Together these used 2.3 vCPU-minutes."]}}